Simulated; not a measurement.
{"formula": "Hf6FeZn2", "space_group": "P-62m", "property": "Bader charges", "method": {"name": "r²SCAN, with Bader's analysis of the density", "program": "our DFT code", "known_error": "In our tests on over 100 crystals, our DFT code's and VASP's mean charges of an element differed by 0.01 e in the median, and by about 0.3 e at most, in perchlorates, where our DFT code's match a calculation with all the electrons."}, "notes": ["Sites are numbered by element in the order of the structure's list, and are given only where an element's atoms differ by 0.05 e or more.", "A Bader charge is not an oxidation state: in a salt it's usually smaller, and in an alloy it also counts how the atoms share the space.", "Our own script averages the atoms' charges, and gives any maximum of the density on a bond between two like atoms of a non-metal or metalloid to those atoms.", "Electrons between the atoms, as in an electride, count as an atom's unless the density has a maximum there.", "The values leave out spin–orbit coupling.", "The remaining notes are on the crystal's structure and ground state.", "r²SCAN puts the magnetic metals Cr, Fe and Co too low in energy beside many of their compounds, so one that has been made can seem unstable, most of all where that element is among its competing phases.", "r²SCAN can give a metal moments that are too large, or that the real one lacks, and can choose the wrong order."], "values": {"mean_charges_e": {"Hf": 0.83, "Fe": -2.08, "Zn": -1.44}, "charges_of_unlike_sites_e": {"Hf1": 0.87, "Hf2": 0.78}, "mean_basin_volumes_Å3": {"Hf": 18.1, "Fe": 20.1, "Zn": 21.6}}, "structure": {"cell": {"a": 7.734, "c": 3.321}, "sites": [["Hf", "3f", 0.3948, 0, 0], ["Hf", "3g", 0.7474, 0, 0.5], ["Fe", "1a", 0, 0, 0], ["Zn", "2d", "1/3", "2/3", 0.5]], "relaxed_in": "r²SCAN", "starting_structure": "a calculated one from the Alexandria database"}, "ground_state": {"method": "r²SCAN", "program": "our DFT code", "energy_above_hull_meV_per_atom": 74, "magnetic_order": "antiferromagnetic"}, "run_times": {"this_property": ["Our DFT code, r²SCAN single point with Bader charges (18 atoms, 360 k-points, spin-polarised): 5.2 min on 16 vCPUs (AMD EPYC)."]}}